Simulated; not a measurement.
{"formula": "Ca2AlRhO5", "space_group": "Cmc2_1", "property": "Bader charges", "method": {"name": "r²SCAN, with Bader's analysis of the density", "program": "our DFT code", "known_error": "In our tests on over 100 crystals, our DFT code's and VASP's mean charges of an element differed by 0.01 e in the median, and by about 0.3 e at most, in perchlorates, where our DFT code's match a calculation with all the electrons."}, "notes": ["Sites are numbered by element in the order of the structure's list, and are given only where an element's atoms differ by 0.05 e or more.", "A Bader charge is not an oxidation state: in a salt it's usually smaller, and in an alloy it also counts how the atoms share the space.", "Our own script averages the atoms' charges, and gives any maximum of the density on a bond between two like atoms of a non-metal or metalloid to those atoms.", "The remaining notes are on the crystal's structure and ground state.", "In our tests on compounds of Rh, Ir, Pd, Pt or Au with oxygen or a halogen, the gap in r²SCAN was typically 30 to 50% narrower than HSE06's, which may itself be too wide."], "values": {"mean_charges_e": {"Ca": 1.57, "Al": 2.56, "Rh": 1.25, "O": -1.39}, "charges_of_unlike_sites_e": {"O1": -1.5, "O2": -1.18, "O3": -1.24, "O4": -1.45, "O5": -1.59}, "mean_basin_volumes_Å3": {"Ca": 11.2, "Al": 3.4, "Rh": 12.4, "O": 12.8}}, "structure": {"cell": {"a": 3.201, "b": 12.64, "c": 10.121}, "sites": [["Ca", "4a", 0, 0.0968, 0], ["Ca", "4a", 0, 0.1476, 0.3717], ["Al", "4a", 0, 0.47, 0.2252], ["Rh", "4a", 0, 0.2164, 0.6502], ["O", "4a", 0, 0.0559, 0.6457], ["O", "4a", 0, 0.2743, 0.0187], ["O", "4a", 0, 0.3163, 0.2735], ["O", "4a", 0, 0.3845, 0.6722], ["O", "4a", 0, 0.4938, 0.8929]], "relaxed_in": "r²SCAN", "starting_structure": "a calculated one from the Alexandria database"}, "ground_state": {"method": "r²SCAN", "program": "our DFT code", "energy_above_hull_meV_per_atom": 33, "magnetic_order": "none"}, "run_times": {"this_property": ["Our DFT code, r²SCAN single point with Bader charges (18 atoms, 180 k-points): 20 s on 4 vCPUs (AMD EPYC)."]}}